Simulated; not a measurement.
{"formula": "CrNiIr2", "space_group": "Pmmm", "property": "Bader charges", "method": {"name": "r²SCAN, with Bader's analysis of the density", "program": "our DFT code", "known_error": "In our tests on over 100 crystals, our DFT code's and VASP's mean charges of an element differed by 0.01 e in the median, and by about 0.3 e at most, in perchlorates, where our DFT code's match a calculation with all the electrons."}, "notes": ["A Bader charge is not an oxidation state: in a salt it's usually smaller, and in an alloy it also counts how the atoms share the space.", "Our own script averages the atoms' charges, and gives any maximum of the density on a bond between two like atoms of a non-metal or metalloid to those atoms.", "Electrons between the atoms, as in an electride, count as an atom's unless the density has a maximum there.", "The values leave out spin–orbit coupling.", "The remaining notes are on the crystal's structure and ground state.", "r²SCAN puts the magnetic metals Cr, Fe and Co too low in energy beside many of their compounds, so one that has been made can seem unstable, most of all where that element is among its competing phases.", "r²SCAN can give a metal moments that are too large, or that the real one lacks, and can choose the wrong order."], "caution": "The crystal's structure or ground state is in some doubt; see the notes after the results.", "structure": {"cell": {"a": 2.679, "b": 3.621, "c": 5.333}, "sites": [["Cr", "1a", 0, 0, 0], ["Ni", "1c", 0, 0, 0.5], ["Ir", "2t", 0.5, 0.5, 0.2524]], "relaxed_in": "r²SCAN", "starting_structure": "a calculated one from the Alexandria database"}, "values": {"mean_charges_e": {"Cr": 1.03, "Ni": 0.23, "Ir": -0.63}, "mean_basin_volumes_Å3": {"Cr": 9.0, "Ni": 9.9, "Ir": 16.4}}, "ground_state": {"method": "r²SCAN", "program": "our DFT code", "energy_above_hull_meV_per_atom": 83, "magnetic_order": "ferrimagnetic", "kind_of_order_is_decided_in_this_method": false}, "notes_on_the_results": {"notes": ["The remaining notes are on the crystal's structure and ground state.", "The magnetic order is undecided, since the lowest states are too close to rank with confidence."]}, "run_times": {"this_property": ["Our DFT code, r²SCAN single point with Bader charges (8 atoms, 810 k-points, spin-polarised): 62 s on 16 vCPUs (AMD EPYC)."]}}